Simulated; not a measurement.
{"formula": "Ca3WO6", "space_group": "P2_1/c", "property": "infrared spectrum", "method": {"name": "r²SCAN, from the harmonic vibrations at Γ and the Born charges", "program": "dft", "known_error": "In our tests of r²SCAN on 200 measured infrared and Raman lines of 41 crystals, half of the frequencies were within 1.6% and nine in ten within 7%, soft ones worst, but no intensity was compared with a measurement."}, "notes": ["By symmetry, the optical modes are 12Ag + 12Bg, seen in Raman spectra alone; and 17Au + 16Bu, seen in infrared spectra alone.", "The lines are at their harmonic, transverse frequencies. Stability away from Γ wasn't calculated. Only some are described one by one, mostly the strongest. Intensities are areas, averaged over directions and for a mole of the formula as it's written. A relative one has the largest as 100, and is null where symmetry forbids the line. Brackets give the direction of the field that is absorbed. Only the main shares of the kinetic energy are given. A line with no motion named may still stretch bonds.", "The values leave out spin–orbit coupling.", "The remaining notes are on the crystal's structure and ground state.", "A real form can lie above another if it is made at high pressure or temperature. DFT can also misrank two forms, as r²SCAN puts rutile above anatase, and hcp Co above bcc.", "In a wide-gap oxide of Ti, V, Nb, Ta, Mo or W, the gap in r²SCAN is typically 0 to 15% below the measured edge of absorption, by our tests."], "caution": "Some of these results are doubtful; see the notes after them.", "values": {"infrared_active_lines": 33, "strongest_line_cm-1": 546, "its_intensity_km_per_mol": 1204, "total_intensity_km_per_mol": 10516, "highest_polar_longitudinal_frequency_cm-1": 748, "lines": [{"frequency_cm-1": 77, "symmetry": "Au (∥ b)", "relative_intensity": 1, "raman_active": false, "kinetic_energy": "W 58%, O 28%", "motion": "shifts WO₆ groups"}, {"frequency_cm-1": 244, "symmetry": "Bu (⊥ b)", "relative_intensity": 51, "raman_active": false, "kinetic_energy": "Ca 56%, O 31%"}, {"frequency_cm-1": 341, "symmetry": "Au (∥ b)", "relative_intensity": 83, "raman_active": false, "kinetic_energy": "O 67%, Ca 24%", "motion": "bends WO₆ groups"}, {"frequency_cm-1": 350, "symmetry": "Bu (⊥ b)", "relative_intensity": 75, "raman_active": false, "kinetic_energy": "O 72%, Ca 19%", "motion": "bends WO₆ groups"}, {"frequency_cm-1": 356, "symmetry": "Bu (⊥ b)", "relative_intensity": 74, "raman_active": false, "kinetic_energy": "O 50%, Ca 39%"}, {"frequency_cm-1": 540, "symmetry": "Bu (⊥ b)", "relative_intensity": 59, "raman_active": false, "kinetic_energy": "O 97%", "motion": "stretches W–O antisymmetrically"}, {"frequency_cm-1": 546, "symmetry": "Au (∥ b)", "relative_intensity": 100, "raman_active": false, "kinetic_energy": "O 96%", "motion": "stretches W–O antisymmetrically"}, {"frequency_cm-1": 559, "symmetry": "Bu (⊥ b)", "relative_intensity": 67, "raman_active": false, "kinetic_energy": "O 97%", "motion": "stretches W–O antisymmetrically"}, {"frequency_cm-1": 595, "symmetry": "Bu (⊥ b)", "relative_intensity": 67, "raman_active": false, "kinetic_energy": "O 94%", "motion": "stretches W–O antisymmetrically"}, {"frequency_cm-1": 812, "symmetry": "Ag", "relative_intensity": null, "raman_active": true, "kinetic_energy": "O 100%", "motion": "stretches W–O symmetrically"}], "all_absorbing_lines_cm-1": [77, 86, 117, 122, 135, 160, 171, 188, 190, 206, 215, 230, 244, 263, 265, 278, 278, 297, 304, 319, 341, 350, 356, 362, 406, 427, 454, 540, 546, 559, 583, 595, 614], "their_relative_intensities": [1, 20, 0, 23, 3, 6, 7, 25, 38, 4, 2, 43, 51, 7, 3, 0, 2, 38, 4, 11, 83, 75, 74, 32, 11, 6, 1, 59, 100, 67, 9, 67, 0]}, "structure": {"cell": {"a": 5.527, "b": 5.814, "c": 9.692, "beta": 124.47}, "sites": [["Ca", "2a", 0, 0, 0], ["Ca", "4e", 0.2265, 0.0585, 0.7431], ["W", "2d", 0.5, 0, 0.5], ["O", "4e", 0.1658, 0.1754, 0.4497], ["O", "4e", 0.2609, 0.7251, 0.4279], ["O", "4e", 0.3911, 0.0546, 0.2753]], "relaxed_in": "r²SCAN", "starting_structure": "a measured one from the Crystallography Open Database"}, "measured": ["The measured highest Raman-active phonon that isn't an LO mode is 811 cm⁻¹, by Raman scattering, on a powder (Andrews et al., Dalton Transactions, 2015).", "A measured frequency includes anharmonicity, which a harmonic one leaves out, and a mode that the measurement doesn't see can lie higher."], "ground_state": {"method": "r²SCAN", "program": "dft", "energy_above_hull_meV_per_atom": 8, "magnetic_order": "none"}, "notes_on_the_results": {"notes": ["The second strongest line, at 341 cm⁻¹, is 83% as strong as the strongest, so a small error could make them change places.", "The Born charges, as means over directions and each element's atoms, are 2.58 for Ca, 7.18 for W and −2.49 for O.", "The remaining notes are on the crystal's structure and ground state.", "The crystal lies 8 meV per atom above another structure of this formula, one from the Materials Project in space group R-3."]}, "run_times": {"this_property": ["r²SCAN DFPT Γ-point phonons, permittivity and Born charges with their ground state (20 atoms, 36 k-points, 144-point k-mesh for the field's response in a reduced basis): 11 min on 16 vCPUs (Intel Xeon)."]}}